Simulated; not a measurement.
{"formula": "Rb2Ba2NpO6", "space_group": "C2/m", "property": "magnetic ground state among collinear orders", "method": {"name": "r²SCAN", "program": "dft", "known_error": "On compounds of Ce, Yb and the actinides in our tests, it told rightly whether a magnet has a net moment or is an antiferromagnet in 29 of 41, and gave moments to 30 of 43 that have no magnetic order."}, "notes": ["The moments are spins alone, and a site's is that within a sphere whose radius is about 0.4 of its atom's shortest bond.", "A label such as O1 counts that element's sites, in the structure's order.", "The values with spin–orbit coupling rest on a further run, with no atom moved and the spins started along c. All the others leave it out. A small change in an actinide's spin doesn't show that the coupling matters little.", "A partly filled 5f shell has several states in r²SCAN, and a calculation can end in one that is up to 0.1 eV per atom above the lowest, with another gap and another ranking of the magnetic orders.", "The moments on neptunium are the spins alone, without the orbital moment, which opposes the spin and is usually as large or larger. The real moments on neptunium, and their order, may be quite different, or they may vanish.", "r²SCAN puts the filled 5f levels of neptunium too high and the empty ones too low, so the real gap may be much wider than r²SCAN's, as it was by 1.5 to 2 eV in our tests of three dioxides.", "With spin–orbit coupling a gap in r²SCAN is usually too narrow, so it needn't be nearer the real one than the gap without."], "caution": "Some of these results are doubtful; see the notes after them.", "structure": {"cell": {"a": 6.683, "b": 11.102, "c": 6.847, "beta": 106.59}, "sites": [["Rb", "4g", 0, 0.1639, 0], ["Ba", "4h", 0, 0.3383, 0.5], ["Np", "2c", 0, 0, 0.5], ["O", "4i", 0.2, 0, 0.3179], ["O", "8j", 0.1821, 0.1387, 0.6689]], "relaxed_in": "r²SCAN", "starting_structure": "a calculated one from the Alexandria database"}, "values": {"magnetic_order": "ferromagnetic", "kind_of_order_is_decided_in_this_method": false, "net_moment_μB_per_formula_unit": 1.0, "magnetisation_T": 0.048, "site_moments_μB": {"Np": 1.03, "O1": -0.04, "O2": -0.04}, "with_spin_orbit": {"sizes_of_spin_moments_μB": {"Np": 0.95}, "net_spin_moment_μB_per_formula_unit": 0.95}, "without_it_on_the_same_k_points": {"sizes_of_spin_moments_μB": {"Np": 1.03}, "net_spin_moment_μB_per_formula_unit": 1.0}, "list_of_orders": [{"order": "parallel spins", "energy_meV_per_magnetic_atom": 0}, {"order": "spins opposed in none of the Np–Np pairs at 6.48 Å and all at 6.85 Å", "energy_meV_per_magnetic_atom": 0.0}, {"order": "spins opposed in all of the Np–Np pairs at 6.48 Å and none at 6.85 Å", "energy_meV_per_magnetic_atom": 0.0}, {"order": "spins opposed in half of the Np–Np pairs at 6.48 Å and all at 6.85 Å", "energy_meV_per_magnetic_atom": 0.1}]}, "ground_state": {"method": "r²SCAN", "program": "dft", "energy_above_hull_meV_per_atom": 21}, "notes_on_the_results": {"notes": ["By their coarse meshes of k-points, the list's energies can be several meV off.", "The lowest orders that were compared lie within 1 meV per magnetic atom of each other, so in this method the crystal would order only below about 10 K, if at all, unless other pairs of spins couple more strongly.", "The magnetic order is undecided, since the lowest states are too close to rank with confidence. One of them has opposed spins and no net moment, and the values are for another.", "This is the lowest state found from seven collinear starts. The list's distances and energies, per Np, are from rougher runs with fewer k-points, on the structure relaxed from parallel spins. With the full k-points, and relaxed only where that promised a gain, the best other state lies within 0.1 meV per Np of it. The list leaves out further states, from +0.1 up."]}}